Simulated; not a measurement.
{"formula": "Y3Rh", "space_group": "Pnma", "property": "a calculation that gave no result", "of": {"calculation": "magnetocrystalline anisotropy", "settings": {"functional": "r2SCAN", "self-consistent": false}}, "method": {"name": "magnetocrystalline anisotropy, for the crystal as relaxed in r²SCAN", "program": "dft"}, "caution": "The crystal's structure or ground state is in some doubt; see the notes after the results.", "structure": {"cell": {"a": 7.149, "b": 9.6, "c": 6.356}, "sites": [["Y", "4c", 0.0392, 0.25, 0.1407], ["Y", "8d", 0.1726, 0.0652, 0.6749], ["Rh", "4c", 0.3807, 0.25, 0.9435]], "relaxed_in": "r²SCAN", "starting_structure": "a calculated one from the Materials Project"}, "ground_state": {"method": "r²SCAN", "program": "dft", "energy_above_hull_meV_per_atom": 0, "magnetic_order": "ferromagnetic"}, "notes_on_the_results": {"notes": ["The anisotropy is not settled, since the spins' response to spin–orbit coupling could not be solved.", "The remaining notes are on the crystal's structure and ground state.", "DFT often gives a metal weak moments that the real one lacks, so this one's may not be real."]}, "run_times": {"this_calculation": ["r²SCAN single point with force-theorem magnetic anisotropy, stopped by an error (16 atoms, 96 k-points, spin-polarised): 79 s on 16 vCPUs (AMD EPYC)."]}}